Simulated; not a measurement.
{"material": "amorphous Zr₄₃Ti₂₉Hf₁₅Al₁₃ oxide", "family": "amorphous high-κ oxides", "design": {"base": "Zr", "second": "Hf", "second_percent": 15, "third": "Ti", "third_percent": 29, "fourth": "Al", "fourth_percent": 13, "nitrogen": 0}, "nominal_atomic_percent": {"Al": 4.43, "Hf": 5.11, "O": 65.93, "Ti": 9.88, "Zr": 14.65}, "method": "One cell of this glass, which learned potentials quenched from the melt and DFT then relaxed. One cell's values scatter about the glass's. Springs kept the hot anions from pairing. So fast a quench leaves more disorder than a real glass has, and the composition may really crystallise or unmix. VASP then calculated the cells in r²SCAN+rVV10 at one k-point, without spin. A cell counts as relaxed if no force is over 0.15 eV/Å. A learned potential proposes how the ions follow a strain or a field, and directions in which it slides are pinned. That can leave one cell's modulus a fifth too high. The moduli are Voigt's averages, an upper bound. Neighbours are counted within 1.32 times the cation's usual distance to its three nearest anions, and their means are over the cations. The mean bond length averages each kind of bond's median. The formation energy is from the elements' crystals and molecules, whose runs had their own cutoff and k-meshes, with no correction. The electrons' responses are plain r²SCAN's. The spectrum is of independent electrons on a finer mesh, with the empty bands raised by HSE06's shift. Tauc's line is fitted where α is 30,000 to 200,000 per cm, and no gap is given where it ends well below the cells' lowest transitions. The index is at 633 nm, from ε∞ in a finite field, with that spectrum's dispersion.", "check_against_measurements": {"summary": "Against measurements on dense films and bulk glasses of oxides and oxynitrides, this method's mean error, and its root-mean-square error in a change, were: density 1% low and 5% (45 cases); Young's modulus 18% low and 21% (29 cases); index 1% high and 3% (34 cases); dielectric constant κ 3% low and 37% (76 cases); Tauc gap 13% low and 23% (31 cases, and 1 with no value). Over amorphous materials of all sorts, they were 1% high and 2% for 50 bond lengths, and 1% high and 13% for 53 coordination numbers. No formation energy or thermal conductivity was compared.", "properties": {"density": {"bar": "met", "least_change_taken_as_resolved": "12%"}, "Young's modulus": {"bar": "missed, with an error in a change of 21% (23% among films), against a bar of 11% and 64% for predicting no change", "least_change_taken_as_resolved": "26%"}, "refractive index": {"bar": "missed, with an error in a change of 4.1% among films, against a bar of 3.5% and 19% for predicting no change", "least_change_taken_as_resolved": "7%"}, "dielectric constant κ": {"bar": "missed, with an error in a change of 37% (45% among films), against a bar of 15% and 90% for predicting no change", "least_change_taken_as_resolved": "57%"}, "Tauc gap": {"bar": "missed, with an error in a change of 23%, against a bar of 9% and 39% for predicting no change", "least_change_taken_as_resolved": "26%"}, "mean bond length": {"bar": "missed, with an error in a change of 2.7% among films, against a bar of 2% and 22% for predicting no change", "least_change_taken_as_resolved": "4%"}, "mean coordination number": {"bar": "missed, with an error in a change of 13% (15% among films), against a bar of 10% and 69% for predicting no change", "least_change_taken_as_resolved": "17%"}}}, "known_limit": "In the comparison with measurements, five of nine films with much La or Zr had a calculated κ of 1.6 to 1.8 times the measured one, though two of LaLuO₃ had a third too little. So a rise in κ that comes from adding either may not be real.", "atoms_in_the_cell": {"Al": 6, "Hf": 5, "O": 65, "Ti": 9, "Zr": 14}, "density_g_per_cm3": 5.457, "youngs_modulus_gpa": 157.522, "mean_coordination": 6.029, "mean_bond_length_angstrom": 2.039, "formation_energy_ev_per_atom": -3.529, "static_dielectric_constant": 24.106, "refractive_index": 2.177, "tauc_gap_ev": 4.489, "bulk_modulus_gpa": 139.06, "shear_modulus_gpa": 60.068, "electronic_dielectric_constant": 4.557, "hse06_gap_between_levels_at_gamma_ev": 4.245, "failures": [], "structure_from_the_learned_potential": {"cubic_cell_side_angstrom": 10.501, "positions_angstrom": {"Al": [[4.875, 10.225, 4.782], [7.889, 9.661, 5.76], [2.154, 4.519, 0.669], [9.069, 2.632, 7.567], [0.34, 5.0, 9.128], [0.0, 7.583, 1.823]], "Hf": [[7.167, 9.831, 8.614], [6.123, 2.096, 6.849], [6.688, 1.796, 0.074], [6.031, 7.087, 7.717], [10.29, 2.133, 0.596]], "O": [[7.445, 7.802, 9.414], [7.809, 6.91, 4.084], [2.104, 5.106, 6.623], [0.734, 1.122, 4.11], [1.799, 9.474, 4.538], [9.269, 5.651, 9.717], [3.536, 0.536, 9.275], [7.745, 4.176, 3.616], [8.331, 3.162, 0.464], [9.188, 5.905, 5.83], [5.715, 5.996, 9.548], [1.861, 7.872, 2.473], [10.251, 4.015, 7.748], [7.351, 5.541, 1.013], [4.85, 8.276, 0.499], [10.115, 0.277, 1.489], [4.574, 0.397, 6.389], [5.293, 8.922, 8.292], [7.55, 0.506, 6.916], [6.794, 8.67, 2.409], [7.444, 3.019, 8.303], [0.144, 3.759, 4.929], [7.551, 10.379, 0.156], [10.027, 8.799, 3.081], [5.409, 6.518, 2.642], [8.151, 3.053, 5.995], [2.161, 5.218, 9.34], [7.453, 8.47, 7.045], [1.469, 10.196, 7.35], [4.154, 0.748, 3.546], [9.543, 8.74, 5.683], [3.141, 3.164, 0.032], [10.173, 1.357, 6.875], [0.473, 6.618, 8.064], [6.054, 1.033, 8.819], [1.754, 1.754, 1.872], [7.292, 1.378, 2.331], [4.18, 5.904, 7.615], [2.986, 3.068, 5.041], [5.773, 3.574, 10.177], [3.595, 5.69, 4.409], [6.475, 9.454, 4.76], [5.642, 3.974, 5.75], [0.809, 6.635, 4.958], [2.864, 7.97, 6.522], [3.451, 5.824, 0.927], [4.326, 3.206, 7.64], [9.996, 6.132, 2.667], [9.466, 1.779, 9.2], [0.462, 4.073, 0.282], [4.962, 1.38, 1.081], [0.735, 7.55, 0.209], [9.509, 9.598, 8.743], [5.879, 6.737, 5.636], [4.928, 3.6, 2.771], [4.312, 8.596, 4.197], [9.835, 2.869, 2.585], [8.888, 8.086, 0.938], [7.302, 5.514, 7.544], [8.783, 0.251, 4.467], [2.2, 4.417, 2.459], [6.341, 1.729, 4.672], [2.78, 8.091, 9.052], [1.219, 1.16, 9.928], [2.665, 9.968, 1.114]], "Ti": [[4.088, 5.17, 2.697], [0.304, 5.026, 6.159], [3.126, 1.266, 0.333], [9.596, 7.262, 4.52], [6.028, 7.718, 3.977], [2.395, 6.731, 7.818], [3.807, 4.286, 6.052], [5.424, 1.847, 2.963], [0.208, 0.505, 8.55]], "Zr": [[3.527, 9.778, 7.783], [6.581, 7.404, 0.803], [8.405, 2.213, 4.152], [8.332, 9.921, 2.069], [4.224, 4.466, 9.243], [9.604, 7.681, 9.456], [7.288, 5.199, 5.444], [8.822, 4.645, 2.01], [2.576, 7.548, 4.49], [0.314, 10.354, 5.601], [1.515, 2.95, 3.66], [7.411, 4.725, 9.486], [2.957, 7.944, 0.59], [1.335, 10.235, 2.612]]}}, "structure_relaxed_by_dft": {"cubic_cell_side_angstrom": 10.498, "positions_angstrom": {"Al": [[4.874, 10.231, 4.775], [7.887, 9.661, 5.759], [2.157, 4.526, 0.664], [9.062, 2.623, 7.559], [0.342, 4.998, 9.128], [0.006, 7.58, 1.823]], "Hf": [[7.162, 9.832, 8.613], [6.113, 2.094, 6.853], [6.693, 1.793, 0.079], [6.035, 7.086, 7.711], [10.281, 2.131, 0.587]], "O": [[7.443, 7.808, 9.407], [7.803, 6.916, 4.103], [2.111, 5.105, 6.63], [0.741, 1.123, 4.113], [1.796, 9.465, 4.538], [9.27, 5.64, 9.737], [3.535, 0.545, 9.27], [7.754, 4.182, 3.614], [8.336, 3.16, 0.465], [9.19, 5.891, 5.824], [5.728, 5.995, 9.548], [1.86, 7.857, 2.472], [10.245, 4.007, 7.753], [7.351, 5.54, 1.022], [4.847, 8.286, 0.498], [10.115, 0.284, 1.486], [4.581, 0.409, 6.383], [5.289, 8.917, 8.283], [7.551, 0.51, 6.914], [6.797, 8.661, 2.414], [7.44, 3.012, 8.303], [0.144, 3.749, 4.946], [7.561, 10.375, 0.153], [10.033, 8.798, 3.082], [5.403, 6.516, 2.637], [8.134, 3.047, 5.993], [2.158, 5.215, 9.344], [7.454, 8.471, 7.043], [1.477, 10.209, 7.342], [4.128, 0.743, 3.538], [9.53, 8.739, 5.678], [3.146, 3.165, 0.043], [10.166, 1.353, 6.872], [0.47, 6.602, 8.064], [6.048, 1.036, 8.82], [1.753, 1.75, 1.866], [7.283, 1.384, 2.322], [4.178, 5.908, 7.628], [2.981, 3.075, 5.029], [5.781, 3.569, 10.178], [3.599, 5.69, 4.407], [6.466, 9.452, 4.768], [5.638, 3.965, 5.747], [0.812, 6.629, 4.975], [2.87, 7.969, 6.521], [3.461, 5.821, 0.916], [4.326, 3.214, 7.643], [9.987, 6.144, 2.687], [9.445, 1.761, 9.193], [0.463, 4.069, 0.286], [4.953, 1.374, 1.078], [0.736, 7.533, 0.207], [9.516, 9.584, 8.727], [5.873, 6.732, 5.638], [4.931, 3.596, 2.772], [4.312, 8.598, 4.188], [9.842, 2.868, 2.583], [8.894, 8.086, 0.938], [7.306, 5.511, 7.541], [8.772, 0.244, 4.442], [2.199, 4.423, 2.452], [6.329, 1.714, 4.659], [2.776, 8.093, 9.048], [1.218, 1.174, 9.917], [2.657, 9.969, 1.105]], "Ti": [[4.088, 5.168, 2.692], [0.304, 5.018, 6.169], [3.122, 1.268, 0.338], [9.588, 7.252, 4.525], [6.025, 7.725, 3.974], [2.403, 6.733, 7.814], [3.798, 4.287, 6.041], [5.407, 1.835, 2.954], [0.208, 0.505, 8.545]], "Zr": [[3.528, 9.784, 7.781], [6.571, 7.399, 0.801], [8.378, 2.21, 4.136], [8.341, 9.916, 2.072], [4.232, 4.466, 9.251], [9.593, 7.672, 9.452], [7.28, 5.185, 5.449], [8.829, 4.649, 2.002], [2.573, 7.549, 4.49], [0.313, 10.346, 5.6], [1.494, 2.954, 3.648], [7.416, 4.716, 9.477], [2.954, 7.95, 0.588], [1.332, 10.24, 2.612]]}}, "run_times": ["melt and quench on the learned potential PET-MAD-S 1.6 (with VASP's single points, to correct its pressure), 6 runs (97 to 100 atoms): 7,050 to 7,320 s each on 4 vCPUs (AMD EPYC).", "r²SCAN+rVV10 relaxation in VASP, 6 runs (97 to 100 atoms): 320 to 873 s each on 16 vCPUs (AMD EPYC).", "r²SCAN response to a field in VASP, 4 runs (97 to 100 atoms): 1,435 to 3,286 s each on 16 vCPUs (AMD EPYC, Intel Xeon).", "r²SCAN+rVV10 force constants in VASP, 4 runs (97 to 100 atoms): 649 to 1,382 s each on 16 vCPUs (AMD EPYC).", "r²SCAN+rVV10 elastic constants in VASP, 6 runs (97 to 100 atoms): 879 to 1,309 s each on 16 vCPUs (AMD EPYC, Intel Xeon).", "HSE06 levels in VASP, 4 runs (97 to 100 atoms): 227 to 291 s each on 16 vCPUs (AMD EPYC).", "r²SCAN optical spectrum in VASP, 4 runs (97 to 100 atoms): 719 to 991 s each on 16 vCPUs (AMD EPYC, Intel Xeon)."]}